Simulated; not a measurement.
{"formula": "CeIr2B2C", "space_group": "I4/mmm", "property": "altermagnetism and spin splitting", "method": {"name": "r²SCAN", "program": "dft", "known_error": "Its classing of a given order agreed with a second analysis for all 137 antiferromagnets in our tests, so it is as sure as the calculated order and structure."}, "notes": ["In the calculated order, spins are opposed in all of the Ce–Ce pairs at 3.84 Å and in none at 5.43 Å. The real crystal's pattern can be another.", "The values leave out spin–orbit coupling.", "The remaining notes are on the crystal's structure and ground state.", "r²SCAN leaves the 4f electron of trivalent Ce at the Fermi level, which can make an insulator a metal. A partly filled 4f shell has several states in r²SCAN, and a calculation can end in one that is up to 0.1 eV per atom above the lowest."], "caution": "The crystal's structure or ground state is in some doubt; see the notes after the results.", "structure": {"cell": {"a": 3.843, "c": 10.332}, "sites": [["Ce", "2a", 0, 0, 0], ["Ir", "4d", 0, 0.5, 0.25], ["B", "4e", 0, 0, 0.3532], ["C", "2b", 0, 0, 0.5]], "relaxed_in": "r²SCAN", "starting_structure": "a measured one from the Crystallography Open Database"}, "values": {"is_altermagnet": false, "largest_spin_moment_within_a_sphere_μB": 0.46}, "ground_state": {"method": "r²SCAN", "program": "dft", "energy_above_hull_meV_per_atom": 4, "magnetic_order": "antiferromagnetic"}, "notes_on_the_results": {"notes": ["It isn't an altermagnet, since a translation takes one spin's atoms to the other's, which makes the two spins' bands the same at every k-point. None of the orders that were searched is one.", "The remaining notes are on the crystal's structure and ground state.", "DFT often gives a metal weak moments that the real one lacks, so this one's may not be real."]}}